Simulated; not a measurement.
{"formula": "InSb", "space_group": "F-43m", "property": "the elastic constants, and the bulk, shear and Young's moduli", "method": {"name": "small strains, starting from the crystal as relaxed in vdW-DF2", "program": "VASP 6.6.1", "run_in": "vdW-DF2", "as_run": ["VASP strained the relaxed crystal, in vdW-DF2."], "in_general": "The cell is strained slightly along each independent direction, its atoms are relaxed, and the elastic constants are read from the stresses, in the ground state's own method and magnetic order. The moduli are Hill's means for a dense polycrystal at 0 K. They say how a perfect crystal gives at first, and nothing of when it yields or breaks. Our DFT code, VASP or ABINIT gives the forces and stresses, and our own scripts fit the constants to them. Outside our DFT code they also relax the atoms, and they correct VASP's stress for its cutoff."}, "notes": ["VASP strained the relaxed crystal, in vdW-DF2."], "structure": {"cell": {"a": 6.842}, "sites": [["In", "4a", 0, 0, 0], ["Sb", "4c", 0.25, 0.25, 0.25]], "relaxed_in": "vdW-DF2", "starting_structure": "a measured one from the Crystallography Open Database"}, "values": {"bulk_modulus_in_GPa": 28, "shear_modulus_in_GPa": 16, "Young's_modulus_in_GPa": 39}, "notes_on_the_results": {"notes": ["Elastic constants in GPa (atoms relaxed under strains of about 2%): C₁₁ = 41.7, C₁₂ = 21.1, C₄₄ = 20.6.", "A polycrystal, by Hill's mean: bulk modulus 28.0 GPa, shear modulus 15.6 GPa, Young's modulus 39.5 GPa, Poisson's ratio 0.26."]}, "run_times": {"this_calculation": ["The learned potential PET-OMat, finite-difference Hessian to precondition DFT's relaxation, 2 runs (2 atoms): 10 s each on 4 vCPUs (AMD EPYC).", "VASP, vdW-DF2 relaxation in a fixed cell for the elastic constants, 2 runs (2 atoms, 17×17×17 k-mesh, 3 steps): 4.7 to 5.4 min each on 16 vCPUs (AMD EPYC).", "Together these used 2.7 vCPU-hours."]}}